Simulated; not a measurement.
{"formula": "C10H10N2O8", "space_group": "P-1", "property": "band gap", "method": {"name": "HSE06, without phonons or spin–orbit coupling, but for the values that name the coupling", "program": "dft", "known_error": ""}, "notes": ["Coordinates of k are in the reciprocal axes of the conventional cell."], "structure": {"cell": {"a": 6.203, "b": 9.399, "c": 9.627, "alpha": 82.76, "beta": 87.32, "gamma": 71.97}, "sites": [["C", "2i", 0.0298, 0.2526, 0.485], ["C", "2i", 0.0483, 0.7359, 0.7994], ["C", "2i", 0.0749, 0.7322, 0.9538], ["C", "2i", 0.0821, 0.2457, 0.6318], ["C", "2i", 0.0972, 0.3358, 0.2419], ["C", "2i", 0.1233, 0.8149, 0.5579], ["C", "2i", 0.1373, 0.3297, 0.3843], ["C", "2i", 0.1634, 0.8089, 0.6993], ["C", "2i", 0.2925, 0.3996, 0.4316], ["C", "2i", 0.3296, 0.8755, 0.7501], ["H", "2i", 0.0474, 0.1607, 0.8907], ["H", "2i", 0.1819, 0.395, 0.1653], ["H", "2i", 0.2106, 0.872, 0.481], ["H", "2i", 0.2326, 0.8896, 0.2409], ["H", "2i", 0.2693, 0.3232, 0.7629], ["H", "2i", 0.3051, 0.9943, 0.1227], ["H", "2i", 0.3126, 0.4538, 0.9457], ["H", "2i", 0.4933, 0.5202, 0.3757], ["H", "2i", 0.4737, 0.2884, 0.956], ["H", "2i", 0.5278, 0.9907, 0.6986], ["O", "2i", 0.001, 0.1749, 0.7291], ["O", "2i", 0.06, 0.1476, 0.9964], ["O", "2i", 0.1972, 0.6228, 0.0247], ["O", "2i", 0.3336, 0.355, 0.9153], ["O", "2i", 0.3567, 0.9299, 0.2093], ["O", "2i", 0.3704, 0.865, 0.8746], ["O", "2i", 0.3914, 0.4708, 0.3347], ["O", "2i", 0.4289, 0.9429, 0.6504], ["N", "2i", 0.2269, 0.3191, 0.6595], ["N", "2i", 0.3346, 0.3938, 0.5639]], "relaxed_in": "r²SCAN+rVV10", "starting_structure": "a measured one from the Crystallography Open Database"}, "values": {"band_gap_eV": 3.5, "gap_type": "indirect, but nearly direct", "valence_top_at": "Γ", "conduction_bottom_at": "zone-boundary point k = (0.5, 0.5, 0.5)", "least_direct_gap_eV": 3.52, "least_direct_gap_at": "zone-boundary point k = (0.5, 0.5, 0.5)", "band_gap_with_spin_orbit_eV": 3.5}, "ground_state": {"method": "r²SCAN+rVV10", "program": "dft", "energy_above_hull_meV_per_atom": 169, "band_gap_eV": 2.66, "magnetic_order": "none"}, "notes_on_the_results": {"notes": ["Spin–orbit coupling doesn't change the gap in r²SCAN on this structure, and so is taken not to change HSE06's."]}, "run_times": {"this_property": ["HSE06 single point with band energies (60 atoms, 24 k-points, bands at 7 k-points): 41 s on 32 vCPUs (Intel Xeon).", "r²SCAN single point, 2 runs (60 atoms): 16 s (24 k-points) and 27 s (84 k-points) on 16 vCPUs (Intel Xeon).", "r²SCAN single point with band energies, 3 runs (60 atoms, 24 k-points): from 6 s (bands at 15 k-points) to 48 s (bands at 86 k-points) on 16 vCPUs, summing to 67 s.", "r²SCAN+SOC single point with band energies (60 atoms, 24 k-points, with a search for the band edges over many further k-points): 44 s on 16 vCPUs (Intel Xeon).", "Together these used 63 vCPU-minutes.", "Of these, the runs added for a study of the band edges with spin–orbit coupling (methods run: r²SCAN, r²SCAN+SOC) used 41 vCPU-minutes.", "A calculation may also rest on runs that weren't added for it."]}}